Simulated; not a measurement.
{"formula": "Y4Rh2Pd", "space_group": "I-42d", "property": "relaxed structure and formation energy", "method": {"name": "r²SCAN", "program": "dft", "known_error": "On alloys and other crystals with few anions or none in our tests, it missed measured formation enthalpies by 0.05 eV per atom and volumes by 1.5% on average. Its competing phases and elements may have used any of our builds. Put on one zero, their energies agreed within 0.13 meV per atom in nine of ten, but about one magnetic run in fifty ended in another state."}, "notes": ["A learned potential took the relaxation's first steps, and DFT finished it. No distortion of lower symmetry was looked for, except any that an order of spins or orbitals brings, so the crystal may be unstable against one.", "The hull is built from a list of measured and predicted phases of these elements, in the same method. Most of those were relaxed by a learned potential and then loosely by DFT, which in a few left the potential's cell as it was.", "In our tests the cohesive energies of 22 transition metals missed by 0.4 eV per atom on average, and a compound carries its elements' errors in proportion.", "The states at the Fermi level are averaged over about 0.1 eV.", "The formation energy is relative to hcp Y (ferromagnetic in r²SCAN, unlike the real metal; the moments lower that metal by about 40 meV per Y atom), fcc Rh and fcc Pd (ferromagnetic in r²SCAN, unlike the real metal; the moments lower that metal by about 10 meV per Pd atom).", "Our list of phases has no other structure of this formula, so none was compared."], "values": {"formation_energy_eV_per_atom": -0.765, "energy_above_hull_meV_per_atom": 44, "cohesive_energy_eV_per_atom": 5.26, "band_gap_eV": 0.0, "states_at_fermi_level_per_eV_per_atom": 0.32, "unenhanced_sommerfeld_coefficient_mJ_per_K2_per_mol_of_atoms": 0.76, "density_g_per_cm3": 6.88, "volume_Å3_per_atom": 23.03, "magnetic_order": "none", "dimensions_of_bonding": 3, "is_polar": false, "nearest_neighbours_Å": {"Y–Rh": 2.74, "Y–Pd": 2.82}, "neighbours": {"Y": "4 Rh (2 at 2.74 to 2.77 and 2 at 3.21 to 3.24 Å), 2 Pd at 2.82 and 3.24 Å and 3 Y (2 at 3.42 and 1 at 3.53 Å)", "Rh": "8 Y (4 at 2.74 to 2.77 and 4 at 3.21 to 3.24 Å)", "Pd": "8 Y (4 at 2.82 and 4 at 3.24 Å)"}, "lowest_mixture_of_other_formulas": [{"formula": "Y5Rh3", "space_group": "P4/ncc", "share_of_atoms": 0.571, "formation_energy_eV_per_atom": -0.737, "structure_is_by_analogy": true}, {"formula": "YPd", "space_group": "Cmcm", "share_of_atoms": 0.286, "formation_energy_eV_per_atom": -0.921, "structure_is_from": "the Materials Project"}, {"formula": "YRh", "space_group": "Pm-3m", "share_of_atoms": 0.143, "formation_energy_eV_per_atom": -0.874, "structure_is_from": "the Materials Project"}], "energy_above_that_mixture_meV_per_atom": 44}, "structure": {"cell": {"a": 8.662, "c": 8.593}, "sites": [["Y", "16e", 0.0603, 0.188, 0.3205], ["Rh", "8d", 0.3697, 0.25, 0.125], ["Pd", "4a", 0, 0, 0]], "relaxed_in": "r²SCAN", "before_relaxation": {"source": "a calculated one from the Alexandria database", "space_group": "I-42d", "cell": {"a": 8.695, "c": 8.641}, "sites": [["Y", "16e", 0.0624, 0.186, 0.3181], ["Rh", "8d", 0.371, 0.25, 0.125], ["Pd", "4a", 0, 0, 0]]}}, "notes_on_the_results": {"notes": ["No lower state came from starting with parallel spins."]}, "run_times": {"relaxation_and_ground_state": ["The learned potential PET-MAD, first guess at the structure, which DFT may not use (14 atoms): 10 s on 4 vCPUs (Intel Xeon).", "r²SCAN single point, 5 runs (14 atoms): from 17 s (5×5×5 k-mesh, light settings) to 41 s (5×5×5 k-mesh, spin-polarised, light settings) on 4 vCPUs (Intel Xeon), summing to 2.7 min.", "r²SCAN relaxation (14 atoms, 5×5×5 k-mesh, 5 steps): 8 s on 16 vCPUs (AMD EPYC).", "r²SCAN single point with band energies (14 atoms, 192 k-points, bands at 95 k-points): 20 s on 16 vCPUs (Intel Xeon).", "Together these used 19 vCPU-minutes."]}}